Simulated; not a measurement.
{"formula": "MgO", "space_group": "P6_3mc", "property": "Bader charges", "method": {"name": "r²SCAN, with Bader's analysis of the density", "program": "our DFT code", "known_error": "In our tests on over 100 crystals, our DFT code's and VASP's mean charges of an element differed by 0.01 e in the median, and by about 0.3 e at most, in perchlorates, where our DFT code's match a calculation with all the electrons."}, "notes": ["A Bader charge is not an oxidation state: in a salt it's usually smaller, and in an alloy it also counts how the atoms share the space.", "Our own script averages the atoms' charges, and gives any maximum of the density on a bond between two like atoms of a non-metal or metalloid to those atoms.", "The remaining notes are on the crystal's structure and ground state.", "The gap in r²SCAN is typically 20 to 30% too narrow, by our tests."], "values": {"mean_charges_e": {"Mg": 1.73, "O": -1.73}, "mean_basin_volumes_Å3": {"Mg": 5.1, "O": 18.7}}, "structure": {"cell": {"a": 3.247, "c": 10.397}, "sites": [["Mg", "2a", 0, 0, 0], ["Mg", "2b", "1/3", "2/3", 0.2486], ["O", "2a", 0, 0, 0.3087], ["O", "2b", "1/3", "2/3", 0.0591]], "relaxed_in": "r²SCAN", "starting_structure": "a calculated one from the Alexandria database"}, "ground_state": {"method": "r²SCAN", "program": "our DFT code", "energy_above_hull_meV_per_atom": 135, "magnetic_order": "none"}, "notes_on_the_results": {"notes": ["The remaining notes are on the crystal's structure and ground state.", "The crystal lies 135 meV per atom above another structure of this formula, a measured one (COD 9006768) in space group Fm-3m."]}, "run_times": {"this_property": ["Our DFT code, r²SCAN single point with Bader charges (8 atoms, 576 k-points): 11 s on 4 vCPUs (Intel Xeon)."]}}